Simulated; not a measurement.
{"formula": "ZnAsF5", "space_group": "C2/c", "property": "point defect", "of": {"defect": "O on F's site", "site": ["F", "8f", 0.2216, 0.4242, 0.4632]}, "method": {"name": "HSE06 supercell at one k-point, with the atoms held where r²SCAN left them after a search in PBEsol, and corrected for its size", "program": "VASP 6.6.1, with our DFT code for the band gap and the permittivities, and pydefect 0.10.1 for the correction", "known_error": "Only two deep acceptors' levels were checked, which were 0.06 and 0.13 eV deeper than measured; it binds localised holes less deeply than our study in r²SCAN, by up to 2 eV in the widest gaps."}, "notes": ["Charges from +1 to −1 were calculated, in a supercell of 70 atoms whose images lie 9.5 Å apart. There, at one mean-value k-point, away from Γ, VASP relaxed twelve defect structures with PBEsol, and then, with r²SCAN, the best at each charge that the defect held. A relaxation stops, often at its first step in the second functional, once it is predicted to gain under 4 meV more in the first or 8 meV in the second, and that gain is counted. One that runs out of steps may have up to 50 meV left. The size correction (after Kumagai and Oba) uses a static permittivity of 8 to 22 by axis. Of three sites it is on the one that is lowest at a charge of −1, by 0.05 and 1.40 eV in PBEsol. Its other charges were started only there, and on another site its levels may differ.", "Only the nearest neighbours are listed, so longer bonds may be left out.", "The remaining notes are on the crystal's structure and ground state.", "The gap of a halide in r²SCAN is typically 25 to 35% too narrow, by our tests."], "caution": "Some of these results are doubtful; see the notes after them.", "values": {"host_band_gap_eV": 6.53, "stable_charges": [1, -1], "transition_levels": [{"charges": "+1/-1", "above_valence_band_eV": 2.59, "below_conduction_band_eV": 3.95}]}, "structure": {"cell": {"a": 7.144, "b": 7.391, "c": 7.218, "beta": 102.6}, "sites": [["Zn", "4a", 0, 0, 0], ["As", "4e", 0, 0.441, 0.25], ["F", "4e", 0, 0.9152, 0.25], ["F", "8f", 0.1027, 0.2704, 0.1307], ["F", "8f", 0.2216, 0.4242, 0.4632]], "relaxed_in": "r²SCAN", "starting_structure": "a calculated one from the Alexandria database"}, "ground_state": {"method": "r²SCAN", "program": "our DFT code", "energy_above_hull_meV_per_atom": 96, "magnetic_order": "none"}, "notes_on_the_results": {"notes": ["VASP then ran HSE06 on three of the defect's structures and on the perfect cell, with the atoms held. Those are the states that were stable in r²SCAN or might become so, and the hybrid hasn't tested any other charge. The valence-band top is the perfect cell's highest level, moved by r²SCAN's step from its k-point to the true top, and the gap of 6.5 eV is HSE06's by our DFT code.", "As the Fermi level rises through the gap, the defect's charge goes from +1 to −1. (+1/−1) lies 2.59 eV above the valence-band top and 3.95 eV below the conduction-band bottom. It takes more than one electron at once (negative U), and there the charge 0 lies 0.75 eV higher.", "Counting from the valence-band top, the study from r²SCAN's energies, in the same gap, has (+1/0) at 2.46 eV; (0/−1) at 2.54 eV. That study's energy at a charge of 0 isn't plain r²SCAN's, whose self-interaction tends to spread a carrier. The trapped hole's energy is taken from its orbital, as calculated in the same structure without that carrier.", "At a charge of −1, it has 1 As at 1.68 Å and 1 Zn at 1.95 Å, where F had 1 As at 1.96 Å and 1 Zn at 2.03 Å, and one F atom has moved 0.8 Å away from the defect's site. At a charge of +1, it has 1 As at 1.64 Å and 1 Zn at 2.04 Å, where F had 1 As at 1.96 Å and 1 Zn at 2.03 Å, and lies 0.3 Å off the site, and one F atom has moved 1.4 Å towards the defect's site.", "With self-interaction taken out, the study in r²SCAN traps a hole 2.54 eV from the valence-band top, at a charge of 0. Methods can differ by half an eV or more on such a carrier, even on one structure.", "HSE06 often makes so wide a gap too narrow, by a few tenths of an eV or, in the widest, by over 2 eV, so levels may lie further from one edge or both than is given, and one just inside the true gap may be missed.", "The remaining notes are on the crystal's structure and ground state.", "The crystal's relaxation moved far from the starting structure."]}, "run_times": {"this_property": ["Our DFT code, r²SCAN single point (14 atoms, 50 k-points): 13 s on 4 vCPUs (Intel Xeon).", "Our DFT code, r²SCAN single point (14 atoms, 240 k-points): 5 s on 16 vCPUs (AMD EPYC).", "Our DFT code, HSE06 single point with band energies (14 atoms, 45 k-points, bands at 6 k-points): 44 s on 16 vCPUs (AMD EPYC).", "Our DFT code, r²SCAN single point with band energies (14 atoms, 96 k-points, bands at 4 k-points): 29 s on 4 vCPUs (Intel Xeon).", "Our DFT code, r²SCAN DFPT Γ-point phonons, permittivity and Born charges with their ground state (14 atoms, 50 k-points, further k-points of its own for the field's response): 20 s on 16 vCPUs (AMD EPYC).", "pydefect, finite-size charge corrections, 19 runs: 2 to 3 s each on 4 vCPUs (AMD EPYC), summing to 44 s.", "Its runs, timed or not, include those on the perfect crystal, and the semilocal search for the defect's structures."]}}